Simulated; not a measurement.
{"formula": "CaMn6P4", "space_group": "P-6m2", "property": "magnetic moments under pressure", "method": {"name": "r²SCAN, from cells of slightly less and more volume with the shape and atoms relaxed, at 0 K", "program": "dft", "known_error": "In our tests of r²SCAN on three strongly magnetic metals, the net moment's fall with pressure was within 12% of the measured one in two of them, but three times too small in YFe₂, and in 29 crystals whose d ln m/d ln V was 1 or more, another meta-GGA found no magnetic order in half, and typically differed by a factor of two in the rest."}, "notes": ["r²SCAN can give V, Cr or Mn moments that are too large, or that the real metal lacks, and may then make it far too soft. In one test, on ten metals in which a third or more of the atoms were of those elements and had at least 1 μB, three bulk moduli were 24 to 43% below the measured ones, and the rest within 18%.", "The remaining notes are on the crystal's structure and ground state.", "r²SCAN can give a metal moments that are too large, or that the real one lacks, and can choose the wrong order.", "r²SCAN's large moments on Mn made several metals' volumes over 5% too large in our tests."], "caution": "The crystal's structure or ground state is in some doubt; see the notes after the results.", "structure": {"cell": {"a": 7.164, "c": 3.622}, "sites": [["Ca", "1a", 0, 0, 0], ["Mn", "3j", 0.5377, 0.4623, 0], ["Mn", "3k", 0.2039, 0.7961, 0.5], ["P", "1c", "1/3", "2/3", 0], ["P", "3k", 0.8208, 0.1792, 0.5]], "relaxed_in": "r²SCAN", "starting_structure": "a guess, made by putting other elements into a known structure and scaling its cell"}, "values": {"log_moment_slope_with_log_volume": 1.03, "hydrostatic_bulk_modulus_GPa": 65.0}, "ground_state": {"method": "r²SCAN", "program": "dft", "energy_above_hull_meV_per_atom": 84, "magnetic_order": "ferrimagnetic"}, "notes_on_the_results": {"notes": ["With 2% less and more volume (steps of 0.02 in ln V), and the shape and atoms relaxed, in the same magnetic order, the pressure changes by +1.33 and −1.27 GPa, which is a bulk modulus of 65.0 GPa. Each 1% of volume changes a by 0.32% and c by 0.36%.", "The integral of the spin density's size, which is 2.04 μB per atom, changes by −2.14% when squeezed and by +1.99% when stretched, so d ln m/d ln V is 1.03. The net moment changes by −0.056 and +0.066 μB per formula unit.", "The remaining notes are on the crystal's structure and ground state.", "A non-collinear magnetic order, of which none was calculated, is likely to be lower.", "In its magnetic order, a distortion strains the crystal by up to 0.6% and shifts atoms by up to 0.03 Å, which is averaged out in the structure that is given."]}, "run_times": {"this_property": ["r²SCAN relaxation in a fixed cell, 6 runs (11 atoms, 540 k-points, spin-polarised): from 26 s (2 steps) to 2.0 min (4 steps) on 16 vCPUs, summing to 6.5 min."]}}